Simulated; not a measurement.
{"material": "amorphous SiO₂/largely crystalline HfO₂ with an oxide layer of Zr, at 10.9×10¹⁴ cations/cm²", "family": "thinner and thicker dipole layers between amorphous silica and largely crystalline hafnia", "design": {"dopant": "Zr", "codopant": null, "share": 50, "cations": 12}, "added_cations_1e14_per_cm2": {"Zr": 10.88}, "method": "Learned potentials made this structure. NEP89 quenched the two films, and PET-MAD relaxed them, and then, with every mass set to 25 u, melted the middle of the stack at 5000 K, held it at 3200 K for 4.5 ps, cooled it to 1400 K in 9 ps and then to 100 K, and relaxed it. r²SCAN at 500 eV (PAW, Γ point, dipole correction) then relaxed it for up to 12 steps, towards 0.12 eV/Å. Atoms tagged 0 stayed where the potentials put them, and those tagged 2 moved as one body. The undoped stacks' and crystalline oxides' values were calculated beforehand in the DFT code, with the same PAW files. A threshold shift is the vacuum step of a blank, which is the same stack with a layer of HfO₂, less this stack's. The blank's layer has as many cations as this one. What HSE06 adds to the blank is taken from a blank with eight. No cell was tested for whether bonds still join the silica to the hafnia.", "check_against_measurements": "At this dose the method failed its check. With La, Al and Y, mean shifts from the blank were 0.37 V off, where predicting no shift gives 0.29, though the three came out in the measured order. From the stack with no layer, which wasn't the check's zero, they were 0.20 V off. The measured values were interpolated or scaled from other doses, and the other elements and quantities are unchecked at this one. No measured shift was compared for Zr.", "limits": "There is no silicon channel, gate metal or fixed charge, and the layer was put at the interface by hand. The potentials have no explicit long-range electrostatics. PET-MAD's energies favour large dipoles more than r²SCAN's do, so it probably exaggerates differences between layers. The slab's free faces can set its gap. The melt's height is fixed by an assumed volume for each oxide, which the added thickness mostly repeats.", "note": "This is one small glass. Its step scatters from glass to glass by 0.6 to 1.2 V, depending on the layer, so only the mean of many is a prediction. A state's shares are as the DFT code divides it among the atoms, and another division would give other shares.", "zero_of_the_shifts": "The blank only adds HfO₂ to HfO₂, which should shift nothing, yet its vacuum step lies 0.41 ± 0.05 V from that of the stack with no layer, for an unknown cause. So the zero of these shifts is unsure by about that much, and those from the blank were mostly more negative than the measured ones. This layer's mean shift is negative from the blank and positive from the stack with no layer, so the calculation doesn't show which way it moves a threshold.", "threshold_shift_of_all_cells_V": {"mean": -0.118, "standard_error": 0.066, "cells": 128, "mean_from_the_stack_with_no_layer": 0.292}, "r2SCAN": {"vacuum_step_hafnia_less_silica_eV": -1.731, "slab_gap_eV": 4.241, "highest_filled_state_shares": {"O": 0.93, "Si": 0.0, "Hf": 0.03, "Zr": 0.03}, "lowest_empty_state_shares": {"O": 0.38, "Si": 0.0, "Hf": 0.34, "Zr": 0.28}, "threshold_shift_V": 0.589, "largest_force_left_eV_per_angstrom": 0.757, "dopants": {"Zr": {"effective_coordination_number": 5.83, "oxygen_bond_angstrom": 2.103, "share_of_its_oxygens_on_Si": 0.2, "share_of_its_oxygens_on_Hf": 0.63}}, "Si_O_Si_bridges": 44, "oxygens_on_one_Si": 8, "O_O_bonds": 0}, "structure_from_the_learned_potentials": {"cell_angstrom": [10.5, 10.5, 31.0], "elements": "O O O O O O Si O Si Si Si O O O O O Si Si Si O O O O O O Si Si Si O O O Si O O O O Si O O O O Si O O O O Si Si O O Si Si O O Si O O O O O Si Si Si Si O O O Si O O O Si O O Hf O O Hf O Hf O O O Hf O Hf O O O O Hf O Hf Hf Hf Hf O O O O O O Hf O O O Hf O Hf O O O O Hf O O Hf Hf O O O Hf O O Hf O Hf O O O Hf Hf O O O Hf Hf O O O O Hf O O O O Zr O O Zr O Zr Zr Zr O Zr O O Zr O O O O O O Zr Zr Zr O O O Zr O Zr O O O O O O", "tags": "101110011011010001010010011000100001011110010000100011110011111001010101211122122221221112212111211211222111121122221212211221122111221221112221111111111111111111111111111111111111", "positions_angstrom": [[7.954, 2.645, 10.127], [5.072, 6.774, 6.711], [6.081, 5.737, 9.993], [8.187, 4.992, 11.749], [3.462, 10.129, 12.987], [7.881, 7.636, 6.374], [1.552, 8.604, 6.717], [4.354, 7.306, 10.12], [4.417, 5.648, 9.899], [4.148, 9.952, 6.549], [7.048, 9.897, 11.478], [4.533, 6.288, 15.582], [2.979, 3.093, 6.618], [4.004, 1.329, 18.012], [3.766, 5.393, 8.441], [9.77, 1.144, 8.806], [4.413, 2.364, 6.85], [7.607, 9.477, 14.338], [8.202, 1.289, 9.21], [3.874, 4.523, 10.934], [1.189, 4.68, 8.2], [5.832, 3.13, 6.542], [3.996, 2.258, 12.539], [2.469, 7.542, 7.581], [9.342, 5.638, 5.653], [0.649, 8.098, 10.734], [4.23, 0.699, 12.042], [9.357, 4.074, 6.1], [6.7, 7.83, 8.566], [0.802, 9.751, 7.58], [1.165, 6.903, 9.762], [0.252, 5.694, 9.061], [4.373, 0.968, 6.002], [9.897, 6.681, 8.061], [2.63, 5.498, 6.118], [6.592, 8.38, 11.104], [3.447, 0.871, 9.003], [1.515, 8.96, 14.357], [1.789, 8.398, 11.825], [6.119, 3.496, 11.871], [9.861, 7.296, 11.485], [7.42, 2.819, 6.822], [1.883, 1.278, 8.82], [4.366, 4.804, 13.455], [0.444, 3.66, 6.012], [4.423, 2.023, 8.438], [1.805, 4.212, 6.743], [0.62, 0.262, 8.819], [8.032, 9.788, 12.777], [3.784, 10.035, 8.142], [9.432, 7.019, 6.521], [6.34, 7.835, 6.988], [5.808, 0.329, 11.975], [10.192, 4.922, 10.351], [6.012, 7.401, 9.972], [2.192, 5.591, 14.782], [8.34, 2.939, 5.414], [7.462, 1.465, 7.755], [3.673, 6.563, 19.993], [3.658, 0.573, 10.55], [4.583, 3.763, 12.21], [9.681, 5.656, 11.748], [3.617, 6.038, 14.239], [3.541, 6.37, 7.166], [8.438, 3.956, 7.498], [7.699, 0.041, 10.126], [2.795, 9.296, 5.844], [7.701, 3.439, 11.54], [5.598, 9.187, 6.424], [0.424, 9.594, 10.042], [0.24, 7.899, 5.977], [2.583, 8.751, 13.165], [7.839, 3.122, 23.568], [7.077, 8.506, 17.424], [2.318, 6.551, 21.498], [10.292, 6.846, 15.748], [7.838, 10.123, 23.569], [4.0, 1.368, 24.065], [6.477, 8.366, 21.705], [1.335, 6.617, 25.16], [7.882, 1.37, 25.525], [10.367, 6.619, 23.767], [10.366, 3.119, 23.768], [7.776, 3.153, 21.424], [2.63, 4.868, 25.536], [1.335, 3.117, 25.161], [9.446, 5.325, 17.714], [9.066, 6.687, 19.923], [6.264, 10.072, 19.749], [7.882, 4.87, 25.524], [6.589, 3.117, 25.155], [4.366, 3.091, 16.238], [9.252, 4.868, 24.053], [2.512, 3.22, 21.487], [8.699, 7.002, 17.005], [7.539, 10.123, 21.554], [0.189, 1.368, 25.581], [9.03, 1.379, 21.835], [1.884, 8.239, 17.178], [5.443, 1.367, 25.586], [9.331, 3.256, 19.977], [1.289, 1.548, 21.402], [1.335, 10.117, 25.161], [0.188, 4.869, 25.582], [2.589, 6.621, 23.579], [9.028, 8.376, 21.9], [10.289, 5.038, 19.488], [8.954, 4.909, 21.945], [0.261, 1.88, 16.702], [10.365, 10.117, 23.77], [3.74, 8.37, 21.874], [3.791, 1.337, 21.805], [5.113, 10.118, 23.773], [6.589, 6.616, 25.154], [2.63, 1.371, 25.538], [5.442, 8.366, 25.586], [5.054, 1.365, 20.141], [9.252, 1.368, 24.053], [1.209, 8.367, 21.709], [2.587, 3.122, 23.578], [7.84, 6.622, 23.568], [7.664, 6.561, 21.441], [1.164, 2.276, 18.638], [2.63, 8.37, 25.535], [4.002, 8.367, 24.064], [1.238, 4.754, 21.107], [10.267, 8.418, 20.215], [5.442, 4.867, 25.586], [7.881, 8.369, 25.523], [6.505, 4.844, 21.482], [2.307, 10.133, 21.42], [10.288, 1.379, 19.972], [0.188, 8.366, 25.583], [5.113, 3.118, 23.773], [1.555, 4.898, 18.283], [6.589, 10.116, 25.155], [9.253, 8.368, 24.053], [0.951, 10.077, 19.831], [6.574, 4.586, 18.121], [8.882, 10.102, 20.011], [5.114, 6.617, 23.772], [4.0, 4.867, 24.065], [2.587, 10.124, 23.579], [3.65, 4.898, 22.001], [9.409, 1.126, 18.044], [3.565, 7.472, 13.483], [8.382, 2.071, 14.593], [9.616, 3.34, 15.546], [6.758, 3.005, 15.434], [2.885, 3.285, 17.739], [3.733, 3.203, 19.846], [2.633, 6.618, 18.181], [0.309, 9.147, 15.881], [5.819, 4.643, 16.38], [9.64, 8.691, 17.867], [5.386, 4.802, 19.705], [9.877, 0.712, 15.274], [1.579, 3.318, 16.152], [7.927, 10.172, 18.2], [6.453, 1.289, 21.698], [7.084, 0.436, 14.963], [6.305, 2.915, 19.931], [7.024, 6.336, 16.071], [4.326, 8.108, 18.038], [6.296, 8.552, 14.431], [5.574, 8.011, 16.187], [5.039, 8.284, 20.221], [3.141, 9.909, 17.709], [8.797, 8.827, 15.231], [4.548, 9.95, 16.194], [3.628, 9.993, 19.833], [5.459, 1.362, 16.241], [1.128, 6.937, 19.653], [0.346, 5.008, 15.106], [10.368, 5.218, 13.161], [6.272, 6.711, 19.817], [6.698, 1.141, 17.664], [8.41, 2.545, 12.706], [1.506, 0.229, 16.715], [4.081, 5.056, 17.863]]}, "structure_after_r2SCAN": {"cell_angstrom": [10.5, 10.5, 31.0], "elements": "O O O O O O Si O Si Si Si O O O O O Si Si Si O O O O O O Si Si Si O O O Si O O O O Si O O O O Si O O O O Si Si O O Si Si O O Si O O O O O Si Si Si Si O O O Si O O O Si O O Hf O O Hf O Hf O O O Hf O Hf O O O O Hf O Hf Hf Hf Hf O O O O O O Hf O O O Hf O Hf O O O O Hf O O Hf Hf O O O Hf O O Hf O Hf O O O Hf Hf O O O Hf Hf O O O O Hf O O O O Zr O O Zr O Zr Zr Zr O Zr O O Zr O O O O O O Zr Zr Zr O O O Zr O Zr O O O O O O", "tags": "101110011011010001010010011000100001011110010000100011110011111001010101211122122221221112212111211211222111121122221212211221122111221221112221111111111111111111111111111111111111", "positions_angstrom": [[7.893, 2.67, 10.071], [5.072, 6.774, 6.711], [6.177, 5.674, 9.922], [8.285, 5.012, 11.807], [3.636, 10.007, 12.917], [7.881, 7.636, 6.374], [1.552, 8.604, 6.717], [4.447, 7.221, 10.182], [4.506, 5.58, 9.865], [4.148, 9.952, 6.549], [7.145, 9.858, 11.406], [4.943, 6.236, 15.246], [2.979, 3.093, 6.618], [4.188, 1.296, 17.563], [3.766, 5.393, 8.441], [9.77, 1.144, 8.806], [4.413, 2.364, 6.85], [7.864, 9.417, 14.157], [8.202, 1.289, 9.21], [3.996, 4.395, 10.839], [1.189, 4.68, 8.2], [5.832, 3.13, 6.542], [4.111, 2.161, 12.503], [2.469, 7.542, 7.581], [9.342, 5.638, 5.653], [0.711, 8.101, 10.682], [4.332, 0.621, 11.99], [9.357, 4.074, 6.1], [6.7, 7.83, 8.566], [0.802, 9.751, 7.58], [1.18, 6.899, 9.709], [0.252, 5.694, 9.061], [4.373, 0.968, 6.002], [9.897, 6.681, 8.061], [2.63, 5.498, 6.118], [6.731, 8.314, 11.098], [3.447, 0.871, 9.003], [1.633, 8.809, 14.09], [1.983, 8.407, 11.592], [6.213, 3.539, 11.978], [9.981, 7.301, 11.518], [7.42, 2.819, 6.822], [1.883, 1.278, 8.82], [4.191, 4.667, 13.377], [0.444, 3.66, 6.012], [4.423, 2.023, 8.438], [1.805, 4.212, 6.743], [0.62, 0.262, 8.819], [8.224, 9.907, 12.632], [3.784, 10.035, 8.142], [9.432, 7.019, 6.521], [6.34, 7.835, 6.988], [5.912, 0.283, 11.918], [10.238, 4.924, 10.367], [6.093, 7.34, 9.982], [2.481, 5.758, 15.154], [8.34, 2.939, 5.414], [7.462, 1.465, 7.755], [3.921, 6.531, 19.489], [3.703, 0.536, 10.529], [4.63, 3.681, 12.172], [9.801, 5.658, 11.796], [3.739, 5.986, 14.199], [3.541, 6.37, 7.166], [8.438, 3.956, 7.498], [7.716, -0.005, 10.035], [2.795, 9.296, 5.844], [7.768, 3.475, 11.502], [5.598, 9.187, 6.424], [0.415, 9.596, 10.03], [0.24, 7.899, 5.977], [2.74, 8.643, 12.963], [8.258, 3.086, 23.042], [7.37, 8.436, 17.188], [2.624, 6.503, 20.985], [10.546, 6.869, 15.66], [8.258, 10.087, 23.043], [4.42, 1.332, 23.54], [6.826, 8.295, 21.258], [1.754, 6.581, 24.635], [8.302, 1.334, 25.0], [10.786, 6.583, 23.241], [10.785, 3.083, 23.243], [8.099, 3.112, 20.934], [3.049, 4.832, 25.011], [1.754, 3.081, 24.635], [9.905, 5.042, 17.179], [9.253, 6.638, 19.162], [6.563, 9.96, 19.336], [8.301, 4.834, 24.998], [7.009, 3.081, 24.629], [4.654, 3.063, 15.825], [9.672, 4.832, 23.527], [2.876, 3.135, 20.992], [8.974, 6.876, 16.946], [7.865, 10.041, 21.067], [0.608, 1.332, 25.055], [9.418, 1.344, 21.369], [2.118, 8.232, 16.89], [5.862, 1.331, 25.06], [9.603, 3.176, 19.499], [1.64, 1.492, 20.925], [1.755, 10.081, 24.635], [0.608, 4.833, 25.057], [3.008, 6.585, 23.053], [9.408, 8.281, 21.332], [10.599, 4.939, 19.097], [9.404, 4.951, 21.336], [0.579, 1.79, 16.303], [10.784, 10.081, 23.244], [4.108, 8.331, 21.395], [4.174, 1.288, 21.298], [5.532, 10.082, 23.248], [7.008, 6.58, 24.628], [3.049, 1.335, 25.012], [5.861, 8.33, 25.06], [5.448, 1.314, 19.577], [9.672, 1.332, 23.528], [1.586, 8.333, 21.167], [3.007, 3.086, 23.052], [8.259, 6.585, 23.042], [8.007, 6.538, 20.915], [1.435, 2.226, 18.208], [3.049, 8.334, 25.009], [4.421, 8.331, 23.538], [1.6, 4.673, 20.649], [10.609, 8.398, 19.64], [5.862, 4.831, 25.06], [8.301, 8.333, 24.997], [6.9, 4.836, 21.087], [2.662, 10.105, 20.926], [10.59, 1.325, 19.524], [0.607, 8.33, 25.057], [5.533, 3.081, 23.248], [1.882, 4.795, 17.92], [7.009, 10.08, 24.63], [9.672, 8.331, 23.527], [1.266, 10.054, 19.339], [6.91, 4.587, 17.822], [9.172, 10.107, 19.526], [5.533, 6.581, 23.246], [4.42, 4.831, 23.539], [3.007, 10.088, 23.053], [4.08, 4.838, 21.437], [9.643, 1.114, 17.589], [3.643, 7.323, 13.3], [8.66, 1.951, 14.352], [9.874, 3.212, 15.252], [7.055, 2.879, 15.21], [3.195, 3.236, 17.314], [4.04, 3.128, 19.35], [2.901, 6.519, 17.617], [0.482, 9.059, 15.614], [6.175, 4.594, 16.091], [9.927, 8.687, 17.554], [5.602, 4.792, 19.39], [10.144, 0.588, 14.923], [1.851, 3.272, 15.746], [8.161, 10.209, 17.747], [6.855, 1.244, 21.161], [7.438, 0.292, 15.024], [6.547, 2.957, 19.584], [7.383, 6.291, 15.82], [4.597, 8.019, 17.582], [6.524, 8.543, 14.106], [5.916, 7.947, 15.889], [5.344, 8.237, 19.754], [3.394, 9.838, 17.283], [9.03, 8.69, 14.963], [4.858, 9.908, 15.85], [3.948, 9.94, 19.35], [5.69, 1.334, 15.963], [1.349, 6.822, 19.19], [0.536, 4.958, 15.163], [10.575, 5.235, 13.169], [6.53, 6.654, 19.399], [6.781, 1.187, 17.576], [8.59, 2.502, 12.5], [1.799, 0.168, 16.298], [4.424, 4.988, 17.461]]}, "run_times": ["melt and quench of 2 cells with the learned potential PET-MAD, 64 runs (180 atoms): 3,702 to 5,894 s each on 4 vCPUs (AMD EPYC, Intel Xeon).", "r²SCAN relaxation, 128 runs (180 atoms): 91 to 1,520 s each on 16 vCPUs (AMD EPYC, Intel Xeon).", "HSE06 single point, 4 runs (180 atoms): 464 to 622 s each on 16 vCPUs (AMD EPYC)."]}